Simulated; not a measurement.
{"material": "amorphous Sc₀.₈Zr₀.₂O₁.₆ on monolayer WSe₂", "family": "amorphous insulators on monolayer channels", "design": {"channel": "WSe2", "host": "Sc", "guest": "Zr", "share": 0.2, "nitrogen": 0}, "what": "one periodic stack of amorphous Sc₀.₈Zr₀.₂O₁.₆ and monolayer WSe₂, with two interfaces", "formula": "Sc40W12Zr10H8O84Se24", "method": "A stack is periodic, with one perfect trigonal prismatic sheet of 12 formula units between the two faces of a film of the insulator. The film was melted and quenched alone by the learned potential PET-MAD, with every mass set to 25 u, and four hydrogens on each face, which extra anions balance (two H₂O in an oxide). Restraints kept it within 21 Å, the anions apart, and each hydrogen on an anion near its face. That potential, with D3's dispersion, laid the sheet on the film and set the stack's height. Then r²SCAN+rVV10 relaxed its atoms for up to about eight steps at Γ, and r²SCAN at one other k-point lined up the sheet and the film's middle by the potentials at their atoms. The insulator's edges are medians over 6 cells of the glass alone, which PET-MAD quenched and r²SCAN relaxed. They are from PBE0 with 1/ε∞ of exact exchange, in one snapshot of PET-MAD's zero-point and 300 K vibrations. The sheet is cut from the 2H crystal, as r²SCAN+rVV10 relaxes that. Its edges are the free sheet's in HSE06, each moved as spin–orbit coupling moves r²SCAN's. The code is our DFT code, but for the crystal, the spin–orbit shifts and the glass's ε∞, which are VASP's.", "check_against_measurements": {"summary": "This method failed its check, against 20 barriers for holes by photoemission on MoS₂ and WS₂ of one or more layers. A change of insulator was 1.31 eV off (root mean square), where 0.5 was allowed and predicting no change gives 1.28. The values were 1.0 eV off, and the worst, one each of TiO₂ and ZnO, 2.5 eV. Three changes of channel on silica were 0.95 eV off, against 0.57. Six conduction edges by internal photoemission were from 0.4 eV too low to 1.4 eV too high. These figures are from before hydrogen was tethered to the anions in the melt. The channel's gap, which the barrier for electrons subtracts, is unchecked, as are the density, the permittivity and the bonds.", "properties": {}}, "caveats": ["The barriers rest on the dipoles of the film's faces, which the potential and the assumed amount of hydrogen set, and the standard errors leave that out. The potential feels no long-range field, and nothing keeps a film unpolarised. So a stack's barriers are for the film's middle, between faces whose own can differ by 2 eV. An insulator that is grown on a sheet may meet it quite differently, and its screening of the sheet's gap isn't included.", "A stack has a gap if r²SCAN gives it over 0.3 eV at its one k-point. The others are averaged in, and the mean is unsound if they are the majority.", "By our own rule, a cell is partly crystallised if its cations' strongest Bragg peak is over half a perfect crystal's. Glassy ones have 0.15 to 0.4 of it, and some lie between.", "The hybrid's gaps of these glasses can miss those of real films by about 2 eV either way. Silica's is 9.9 eV against a measured 8.9 (Afanas'ev and Stesmans, 2000).", "The quick quench leaves defects in some films, such as molecules of water, or silicon with under four anions."], "this_stack": {"electron_barrier_ev": 1.927, "hole_barrier_ev": 2.059, "r2scan_gap_at_one_k_point_ev": 2.229}, "mean_of_all_stacks": {"electron_barrier_ev": 1.737, "hole_barrier_ev": 2.249, "percent_with_a_gap": 100.0}, "partly_crystallised": false, "strongest_bragg_peak_of_the_cations": 0.223, "closest_pair_across_without_hydrogen": {"atoms": "Se–O", "angstrom": 2.79}, "hydrogens_on_no_anion": 0, "quench_ps": 14.4, "structure_from_learned_potential": {"lattice_angstrom": [[11.424, 0.0, 0.0], [-5.712, 9.894, 0.0], [0.0, 0.0, 24.029]], "sites_fractional": [["W", 0.1449, 0.6714, 0.0516], ["Se", 0.8119, 0.3384, 0.9824], ["Se", 0.8117, 0.3381, 0.1211], ["W", 0.3154, 0.0048, 0.0528], ["Se", 0.9779, 0.6712, 0.9823], ["Se", 0.978, 0.6712, 0.121], ["W", 0.1452, 0.1751, 0.0514], ["Se", 0.8118, 0.8383, 0.9819], ["Se", 0.809, 0.8388, 0.1204], ["W", 0.3116, 0.5052, 0.0509], ["Se", 0.9787, 0.1719, 0.9817], ["Se", 0.9778, 0.1722, 0.1209], ["W", 0.4775, 0.8374, 0.0509], ["Se", 0.1443, 0.5046, 0.9821], ["Se", 0.1455, 0.5049, 0.1205], ["W", 0.4788, 0.3381, 0.0515], ["Se", 0.1473, 0.0049, 0.9852], ["Se", 0.1439, 0.0061, 0.1188], ["W", 0.6442, 0.6714, 0.051], ["Se", 0.3125, 0.3386, 0.9818], ["Se", 0.3126, 0.34, 0.1202], ["W", 0.8115, 0.0056, 0.0509], ["Se", 0.4784, 0.6716, 0.9817], ["Se", 0.4772, 0.671, 0.1201], ["W", 0.645, 0.1719, 0.0516], ["Se", 0.3111, 0.8381, 0.9822], ["Se", 0.3125, 0.8366, 0.121], ["W", 0.8115, 0.5048, 0.0518], ["Se", 0.4782, 0.1709, 0.9824], ["Se", 0.4798, 0.1727, 0.1217], ["W", 0.9752, 0.8356, 0.0517], ["Se", 0.6452, 0.5047, 0.9818], ["Se", 0.6446, 0.5053, 0.1208], ["W", 0.9782, 0.3383, 0.0516], ["Se", 0.645, 0.0051, 0.9818], ["Se", 0.6436, 0.0038, 0.1196], ["O", 0.2958, 0.9691, 0.4634], ["Sc", 0.1662, 0.6965, 0.7609], ["O", 0.0264, 0.9027, 0.5263], ["O", 0.3079, 0.1645, 0.3961], ["Sc", 0.4622, 0.1984, 0.4736], ["Sc", 0.5232, 0.025, 0.2794], ["O", 0.2853, 0.4107, 0.78], ["O", 0.5096, 0.1945, 0.2765], ["O", 0.878, 0.1737, 0.3599], ["O", 0.3438, 0.9119, 0.6029], ["O", 0.5544, 0.7354, 0.257], ["O", 0.8811, 0.0432, 0.6544], ["Zr", 0.5004, 0.5555, 0.5126], ["O", 0.7359, 0.9417, 0.4452], ["O", 0.1746, 0.0273, 0.6332], ["O", 0.1414, 0.0929, 0.7487], ["O", 0.6178, 0.3214, 0.3987], ["O", 0.0093, 0.4568, 0.3838], ["Sc", 0.328, 0.2606, 0.7627], ["Zr", 0.6192, 0.5596, 0.8133], ["O", 0.8823, 0.8132, 0.2484], ["O", 0.3274, 0.9659, 0.3413], ["O", 0.3931, 0.1123, 0.7383], ["Sc", 0.1416, 0.2858, 0.2641], ["Sc", 0.3758, 0.7792, 0.6531], ["Zr", 0.0679, 0.9814, 0.2369], ["Sc", 0.2225, 0.9361, 0.5503], ["Sc", 0.7505, 0.8862, 0.2576], ["O", 0.5475, 0.8818, 0.7845], ["Sc", 0.1953, 0.9567, 0.7131], ["O", 0.8476, 0.2585, 0.4619], ["Zr", 0.9583, 0.8483, 0.812], ["O", 0.8841, 0.7765, 0.6171], ["Sc", 0.3316, 0.1519, 0.3071], ["Sc", 0.5135, 0.0874, 0.5959], ["O", 0.8396, 0.9589, 0.8029], ["O", 0.1961, 0.6121, 0.3119], ["O", 0.2822, 0.6981, 0.8292], ["Sc", 0.6375, 0.3769, 0.3166], ["O", 0.2235, 0.4309, 0.4359], ["O", 0.8193, 0.2075, 0.571], ["O", 0.6235, 0.6387, 0.4386], ["Sc", 0.9643, 0.0507, 0.3587], ["Sc", 0.281, 0.243, 0.615], ["Zr", 0.2153, 0.7953, 0.2901], ["O", 0.3916, 0.84, 0.2574], ["O", 0.0329, 0.9896, 0.8726], ["Sc", 0.5961, 0.3387, 0.7142], ["O", 0.587, 0.9731, 0.5597], ["O", 0.4499, 0.3834, 0.4645], ["O", 0.5713, 0.9937, 0.6662], ["Sc", 0.4942, 0.5484, 0.6685], ["Sc", 0.9908, 0.4794, 0.302], ["Sc", 0.221, 0.6267, 0.5266], ["O", 0.9592, 0.8795, 0.4082], ["O", 0.1819, 0.9, 0.2312], ["O", 0.1012, 0.7198, 0.5544], ["Sc", 0.0227, 0.2986, 0.4202], ["O", 0.7837, 0.3248, 0.3091], ["O", 0.507, 0.6069, 0.8551], ["O", 0.6717, 0.2119, 0.7476], ["Zr", 0.514, 0.0254, 0.7411], ["O", 0.5943, 0.0454, 0.3548], ["O", 0.2989, 0.4751, 0.243], ["O", 0.3219, 0.8643, 0.7184], ["O", 0.0473, 0.4969, 0.7679], ["O", 0.951, 0.0823, 0.2649], ["O", 0.1483, 0.2665, 0.3458], ["Zr", 0.3302, 0.3574, 0.3944], ["O", 0.7753, 0.8583, 0.3374], ["O", 0.0072, 0.3508, 0.2526], ["Sc", 0.9534, 0.0613, 0.7336], ["O", 0.1218, 0.8383, 0.7889], ["O", 0.4444, 0.7835, 0.398], ["O", 0.2398, 0.6276, 0.6113], ["Zr", 0.6884, 0.9315, 0.6169], ["O", 0.5758, 0.0957, 0.4595], ["Sc", 0.6209, 0.7854, 0.3973], ["Sc", 0.7214, 0.2145, 0.3939], ["O", 0.9846, 0.3986, 0.6624], ["Sc", 0.0064, 0.6127, 0.4175], ["O", 0.9904, 0.6441, 0.267], ["O", 0.404, 0.3351, 0.6883], ["O", 0.8124, 0.5764, 0.3728], ["O", 0.4381, 0.3583, 0.3211], ["Sc", 0.4186, 0.6516, 0.7934], ["O", 0.4168, 0.555, 0.3591], ["Sc", 0.2727, 0.6036, 0.3894], ["O", 0.19, 0.6702, 0.4477], ["Sc", 0.9112, 0.9523, 0.4766], ["O", 0.5903, 0.2633, 0.6371], ["O", 0.6914, 0.5937, 0.5333], ["O", 0.3018, 0.6237, 0.7209], ["O", 0.8516, 0.5114, 0.5926], ["O", 0.6876, 0.0253, 0.2471], ["O", 0.0512, 0.437, 0.5458], ["O", 0.1815, 0.3359, 0.6554], ["O", 0.5459, 0.7435, 0.6369], ["O", 0.0837, 0.766, 0.3619], ["O", 0.0214, 0.126, 0.4392], ["O", 0.9159, 0.8452, 0.7291], ["Sc", 0.844, 0.3787, 0.5278], ["O", 0.0995, 0.9932, 0.3209], ["Sc", 0.1701, 0.957, 0.4006], ["Sc", 0.0496, 0.5858, 0.6246], ["O", 0.5623, 0.6257, 0.747], ["O", 0.2274, 0.1773, 0.2406], ["Sc", 0.8573, 0.6698, 0.6873], ["O", 0.4438, 0.4359, 0.5844], ["O", 0.1007, 0.1798, 0.5705], ["O", 0.5237, 0.3636, 0.7934], ["O", 0.0557, 0.7038, 0.6867], ["O", 0.4056, 0.6546, 0.5139], ["Zr", 0.0132, 0.2839, 0.6003], ["O", 0.8793, 0.554, 0.4803], ["Sc", 0.7266, 0.0682, 0.5022], ["Zr", 0.1516, 0.4128, 0.7283], ["O", 0.9704, 0.2392, 0.7478], ["O", 0.8133, 0.6719, 0.837], ["Sc", 0.987, 0.9761, 0.6011], ["Sc", 0.9057, 0.6907, 0.5481], ["Sc", 0.8701, 0.3597, 0.7347], ["O", 0.6454, 0.3335, 0.5151], ["O", 0.655, 0.535, 0.661], ["Sc", 0.4374, 0.9473, 0.4107], ["Sc", 0.8397, 0.1869, 0.2799], ["O", 0.8153, 0.9585, 0.5503], ["O", 0.6596, 0.5445, 0.27], ["Sc", 0.4759, 0.5392, 0.284], ["Sc", 0.6349, 0.4279, 0.5894], ["O", 0.3819, 0.1428, 0.5517], ["Sc", 0.6935, 0.5001, 0.4464], ["O", 0.7921, 0.4836, 0.7304], ["Sc", 0.8998, 0.7548, 0.3353], ["H", 0.7306, 0.6105, 0.2465], ["H", 0.2693, 0.5397, 0.2518], ["H", 0.9694, 0.6541, 0.229], ["H", 0.4891, 0.77, 0.2542], ["H", 0.1202, 0.0216, 0.889], ["H", 0.2833, 0.7289, 0.8665], ["H", 0.8614, 0.0169, 0.8351], ["H", 0.6411, 0.9057, 0.7914]]}, "structure_after_r2scan": {"lattice_angstrom": [[11.424, 0.0, 0.0], [-5.712, 9.894, 0.0], [0.0, 0.0, 24.029]], "sites_fractional": [["W", 0.1469, 0.7107, 0.0494], ["Se", 0.8139, 0.3773, 0.9796], ["Se", 0.8133, 0.3769, 0.1192], ["W", 0.3167, 0.0433, 0.0509], ["Se", 0.9801, 0.7108, 0.9794], ["Se", 0.9797, 0.7087, 0.119], ["W", 0.1465, 0.2116, 0.0499], ["Se", 0.8129, 0.8766, 0.9798], ["Se", 0.8108, 0.8772, 0.119], ["W", 0.3138, 0.5438, 0.049], ["Se", 0.9809, 0.2105, 0.9797], ["Se", 0.9792, 0.2106, 0.1193], ["W", 0.4796, 0.8755, 0.0488], ["Se", 0.1465, 0.5437, 0.9798], ["Se", 0.1472, 0.5439, 0.119], ["W", 0.4792, 0.3757, 0.0492], ["Se", 0.1496, 0.0435, 0.9828], ["Se", 0.1451, 0.0418, 0.118], ["W", 0.645, 0.7101, 0.049], ["Se", 0.3128, 0.3763, 0.9794], ["Se", 0.3141, 0.3776, 0.1187], ["W", 0.8137, 0.0444, 0.0491], ["Se", 0.4794, 0.7096, 0.9788], ["Se", 0.479, 0.7098, 0.1189], ["W", 0.6466, 0.2114, 0.0491], ["Se", 0.3133, 0.8773, 0.9798], ["Se", 0.3153, 0.8752, 0.1193], ["W", 0.8137, 0.5436, 0.0492], ["Se", 0.479, 0.2091, 0.9798], ["Se", 0.4818, 0.2117, 0.1199], ["W", 0.9776, 0.8745, 0.0496], ["Se", 0.6463, 0.5432, 0.9797], ["Se", 0.6461, 0.5436, 0.1184], ["W", 0.9799, 0.3768, 0.0495], ["Se", 0.6468, 0.044, 0.9795], ["Se", 0.6454, 0.0437, 0.1178], ["O", 0.29, 0.9295, 0.4587], ["Sc", 0.1691, 0.7009, 0.7634], ["O", 0.0352, 0.8976, 0.5294], ["O", 0.3102, 0.143, 0.3962], ["Sc", 0.4726, 0.1912, 0.4715], ["Sc", 0.5156, 0.9997, 0.2763], ["O", 0.2881, 0.4193, 0.7886], ["O", 0.4988, 0.1678, 0.2718], ["O", 0.8762, 0.1529, 0.3588], ["O", 0.3389, 0.9007, 0.6035], ["O", 0.554, 0.7123, 0.2586], ["O", 0.8854, 0.051, 0.6533], ["Zr", 0.499, 0.5389, 0.5121], ["O", 0.7407, 0.9287, 0.4453], ["O", 0.1773, 0.042, 0.6438], ["O", 0.1499, 0.0968, 0.7664], ["O", 0.6215, 0.3109, 0.3964], ["O", 0.9545, 0.4086, 0.383], ["Sc", 0.3352, 0.2718, 0.7697], ["Zr", 0.6297, 0.5703, 0.8131], ["O", 0.8791, 0.7888, 0.2472], ["O", 0.3258, 0.9453, 0.3382], ["O", 0.3998, 0.123, 0.7417], ["Sc", 0.1352, 0.263, 0.2631], ["Sc", 0.3734, 0.7746, 0.6547], ["Zr", 0.0638, 0.9589, 0.2348], ["Sc", 0.2267, 0.9124, 0.5418], ["Sc", 0.7493, 0.8646, 0.256], ["O", 0.5507, 0.8859, 0.7841], ["Sc", 0.201, 0.9673, 0.7198], ["O", 0.8487, 0.2399, 0.4657], ["Zr", 0.9746, 0.875, 0.8098], ["O", 0.8917, 0.7671, 0.618], ["Sc", 0.323, 0.1274, 0.3043], ["Sc", 0.5085, 0.0786, 0.5954], ["O", 0.8486, 0.9703, 0.7912], ["O", 0.181, 0.5857, 0.323], ["O", 0.2916, 0.7106, 0.8313], ["Sc", 0.6264, 0.3476, 0.3118], ["O", 0.2169, 0.4059, 0.4325], ["O", 0.8019, 0.189, 0.5765], ["O", 0.6281, 0.6297, 0.4403], ["Sc", 0.9648, 0.0339, 0.359], ["Sc", 0.2732, 0.244, 0.6251], ["Zr", 0.2096, 0.7689, 0.2909], ["O", 0.3841, 0.8068, 0.259], ["O", 0.0277, 0.9935, 0.8783], ["Sc", 0.5958, 0.3383, 0.7167], ["O", 0.58, 0.9586, 0.5583], ["O", 0.4528, 0.371, 0.4631], ["O", 0.5703, 0.9924, 0.666], ["Sc", 0.5074, 0.5556, 0.6691], ["Sc", 0.9798, 0.4526, 0.3005], ["Sc", 0.2102, 0.5971, 0.5285], ["O", 0.9611, 0.8663, 0.41], ["O", 0.1813, 0.8819, 0.2323], ["O", 0.1005, 0.7003, 0.553], ["Sc", 0.0181, 0.2811, 0.4198], ["O", 0.7747, 0.3018, 0.3021], ["O", 0.5214, 0.6203, 0.8567], ["O", 0.673, 0.2131, 0.747], ["Zr", 0.5145, 0.0273, 0.741], ["O", 0.6013, 0.0432, 0.3498], ["O", 0.2938, 0.4552, 0.245], ["O", 0.3225, 0.87, 0.7188], ["O", 0.0505, 0.501, 0.7757], ["O", 0.9456, 0.0591, 0.2627], ["O", 0.1466, 0.2406, 0.3437], ["Zr", 0.326, 0.3332, 0.3933], ["O", 0.7781, 0.8427, 0.3367], ["O", 0.0003, 0.3256, 0.2526], ["Sc", 0.985, 0.091, 0.7291], ["O", 0.1295, 0.8438, 0.792], ["O", 0.4521, 0.7762, 0.3971], ["O", 0.2429, 0.6159, 0.6128], ["Zr", 0.6885, 0.9335, 0.6169], ["O", 0.581, 0.087, 0.4559], ["Sc", 0.6272, 0.7734, 0.3972], ["Sc", 0.7338, 0.2131, 0.3923], ["O", 0.9863, 0.3924, 0.6694], ["Sc", 0.9981, 0.5863, 0.4148], ["O", 0.995, 0.6213, 0.2637], ["O", 0.4022, 0.3494, 0.6941], ["O", 0.8115, 0.5674, 0.373], ["O", 0.4302, 0.3325, 0.319], ["Sc", 0.4234, 0.6563, 0.7967], ["O", 0.4221, 0.5348, 0.361], ["Sc", 0.2875, 0.5926, 0.3947], ["O", 0.1706, 0.6231, 0.4484], ["Sc", 0.9157, 0.9426, 0.4786], ["O", 0.5696, 0.2531, 0.6384], ["O", 0.6935, 0.5834, 0.5341], ["O", 0.3, 0.6243, 0.7239], ["O", 0.8506, 0.4987, 0.5936], ["O", 0.6803, 0.998, 0.2441], ["O", 0.0405, 0.418, 0.5545], ["O", 0.1418, 0.2797, 0.6753], ["O", 0.5476, 0.7448, 0.6377], ["O", 0.0809, 0.7482, 0.3619], ["O", 0.0237, 0.1129, 0.4389], ["O", 0.9568, 0.8703, 0.723], ["Sc", 0.8421, 0.3632, 0.5299], ["O", 0.0941, 0.9717, 0.3198], ["Sc", 0.1694, 0.9364, 0.3998], ["Sc", 0.0483, 0.57, 0.6259], ["O", 0.5662, 0.6319, 0.7479], ["O", 0.2211, 0.1558, 0.2384], ["Sc", 0.8699, 0.6734, 0.6917], ["O", 0.4445, 0.4306, 0.5869], ["O", 0.1039, 0.1847, 0.5757], ["O", 0.5307, 0.3719, 0.7962], ["O", 0.0546, 0.6862, 0.6891], ["O", 0.3924, 0.6258, 0.5061], ["Zr", 0.9918, 0.2566, 0.6103], ["O", 0.8783, 0.5388, 0.4802], ["Sc", 0.7217, 0.0519, 0.5009], ["Zr", 0.151, 0.4164, 0.7375], ["O", 0.9698, 0.2442, 0.7595], ["O", 0.8264, 0.6937, 0.8266], ["Sc", 0.9928, 0.9675, 0.6046], ["Sc", 0.9068, 0.6767, 0.5488], ["Sc", 0.872, 0.3626, 0.7423], ["O", 0.6443, 0.3215, 0.5166], ["O", 0.6629, 0.5333, 0.6625], ["Sc", 0.446, 0.9413, 0.4058], ["Sc", 0.83, 0.16, 0.279], ["O", 0.8203, 0.9537, 0.5518], ["O", 0.6511, 0.5152, 0.2665], ["Sc", 0.4723, 0.5163, 0.2846], ["Sc", 0.6374, 0.4222, 0.5913], ["O", 0.3826, 0.1143, 0.544], ["Sc", 0.6952, 0.4909, 0.4451], ["O", 0.7911, 0.4837, 0.7354], ["Sc", 0.9014, 0.7436, 0.3364], ["H", 0.7261, 0.5865, 0.2463], ["H", 0.2662, 0.5219, 0.2514], ["H", 0.9657, 0.6416, 0.2292], ["H", 0.4872, 0.7452, 0.2556], ["H", 0.1032, 0.0841, 0.876], ["H", 0.307, 0.769, 0.8626], ["H", 0.8531, 0.0293, 0.8209], ["H", 0.6453, 0.9084, 0.7849]]}, "definitions": "The barrier for holes is the channel's valence edge less the insulator's, and that for electrons is the insulator's conduction edge less the channel's. By our own rule, the glass's valence edge passes over one filled level for every 20 anions, which in oxides usually puts it 0.2 to 0.7 eV under the highest, and with nitrogen can put it further. Its conduction edge passes over up to as many empty levels that are spread over fewer than ten atoms.", "run_times": ["r²SCAN and HSE06 on the channel in our DFT code, 2 runs (3 to 12 atoms): 24 to 45 s each on 16 vCPUs (AMD EPYC, Intel Xeon).", "melt, quench and vibrations of the glass with PET-MAD, 6 runs (104 atoms): 4,457 to 4,699 s each on 4 vCPUs (AMD EPYC).", "r²SCAN relaxation of the glass in our DFT code, 6 runs (104 atoms): 127 to 470 s each on 16 vCPUs (AMD EPYC, Intel Xeon).", "levels of the glass in our DFT code, once with HSE06 and twice with dielectric-dependent PBE0, 6 runs (104 atoms): 220 to 714 s each on 16 vCPUs (AMD EPYC, Intel Xeon).", "melt and quench of the film with PET-MAD, 16 runs (142 atoms): 1,875 to 2,496 s each on 4 vCPUs (AMD EPYC).", "relaxation of the sheet on the film with PET-MAD and D3, 16 runs (178 atoms): 267 to 753 s each on 4 vCPUs (AMD EPYC, Intel Xeon).", "r²SCAN+rVV10 relaxation of the stack in our DFT code, 16 runs (178 atoms): 90 to 401 s each on 16 vCPUs (AMD EPYC, Intel Xeon)."]}